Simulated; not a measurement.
{"formula": "C24H26Cl2CoN4O16", "space_group": "P-1", "property": "refractive index and optical absorption", "method": {"name": "r²SCAN+rVV10 by independent particles, moved to HSE06's gap, without excitons, local fields, phonons or spin–orbit coupling", "program": "dft", "known_error": "We have no test on magnets, and in our tests on 54 other crystals with direct gaps over 1.2 eV, it missed the refractive index measured below the gap by 3% on average."}, "notes": ["In a magnet one shift for all transitions is crude, and those within an ion's own shell, which colour many such crystals, are missing. Local fields would lower the index and the absorption most for light polarised perpendicular to its chains.", "The onsets share the error of HSE06's gap. In our tests on 44 magnetic insulators of 3d metals, HSE06 missed the measured gap, mostly an edge of absorption, by 0.7 eV on average, and was usually too wide.", "Coordinates of k are in the reciprocal axes of the conventional cell.", "The remaining notes are on the crystal's structure and ground state.", "Without a U, the gap in r²SCAN+rVV10 of a compound with moments on an open d shell can be several times too narrow.", "r²SCAN+rVV10 can choose the wrong magnetic order, or give one to a crystal that really has none."], "caution": "The crystal's structure or ground state is in some doubt; see the notes after the results.", "structure": {"cell": {"a": 8.527, "b": 8.547, "c": 10.936, "alpha": 84.38, "beta": 84.36, "gamma": 61.09}, "sites": [["N", "2i", 0.064, 0.3232, 0.9827], ["N", "2i", 0.0914, 0.9729, 0.2645], ["H", "2i", 0.0836, 0.5629, 0.6535], ["H", "2i", 0.1439, 0.6659, 0.897], ["H", "2i", 0.1744, 0.295, 0.4768], ["H", "2i", 0.1848, 0.0194, 0.7392], ["H", "2i", 0.2139, 0.0985, 0.1596], ["H", "2i", 0.2722, 0.2593, 0.7678], ["H", "2i", 0.3444, 0.6219, 0.6062], ["H", "2i", 0.3151, 0.6905, 0.0704], ["H", "2i", 0.3696, 0.3915, 0.8056], ["H", "2i", 0.3647, 0.7981, 0.9635], ["H", "2i", 0.4077, 0.1907, 0.8935], ["H", "2i", 0.4827, 0.7782, 0.478], ["H", "2i", 0.4659, 0.9905, 0.2995], ["Co", "1a", 0, 0, 0], ["C", "2i", 0.0876, 0.6473, 0.5739], ["C", "2i", 0.0852, 0.8664, 0.3667], ["C", "2i", 0.0828, 0.5885, 0.9417], ["C", "2i", 0.0642, 0.1638, 0.603], ["C", "2i", 0.0594, 0.2736, 0.5002], ["C", "2i", 0.1505, 0.4103, 0.9238], ["C", "2i", 0.2316, 0.6783, 0.5481], ["C", "2i", 0.2327, 0.7899, 0.4444], ["C", "2i", 0.2231, 0.0151, 0.2422], ["C", "2i", 0.3095, 0.3086, 0.8424], ["C", "2i", 0.3725, 0.8337, 0.4178], ["C", "2i", 0.3644, 0.9491, 0.3196], ["O", "2i", 0.0411, 0.9625, 0.8137], ["O", "2i", 0.1276, 0.154, 0.9645], ["O", "2i", 0.1717, 0.4728, 0.2165], ["O", "2i", 0.2116, 0.0856, 0.668], ["O", "2i", 0.265, 0.7986, 0.0158], ["O", "2i", 0.4263, 0.3045, 0.3342], ["O", "2i", 0.4328, 0.2335, 0.1291], ["O", "2i", 0.4354, 0.5001, 0.1687], ["Cl", "2i", 0.3649, 0.3781, 0.2137]], "relaxed_in": "r²SCAN+rVV10", "starting_structure": "a measured one from the Crystallography Open Database"}, "values": {"refractive_index_at_long_wavelengths": 1.79, "electronic_permittivity": 3.21, "refractive_index_at_589_nm": 1.86, "refractive_index_at_589_nm_by_polarisation": {"at 43° from c": 1.71, "at 35° from a": 1.87, "at 33° from b": 1.99}, "birefringence_at_long_wavelengths": 0.251, "birefringence_at_589_nm": 0.287, "abbe_number": 11, "onset_of_direct_absorption_at_1_per_μm_eV": 2.85, "onset_above_band_gap_eV": 0.03, "onset_of_direct_absorption_at_10_per_μm_eV": 3.74, "direct_absorption_at_589_nm_per_μm": 0, "efficiency_of_an_ideal_solar_cell_0.5_μm_thick_by_direct_absorption_percent": 5.8}, "ground_state": {"method": "r²SCAN+rVV10", "program": "dft", "energy_above_hull_meV_per_atom": 508, "magnetic_order": "ferromagnetic", "kind_of_order_is_decided_in_this_method": false}, "notes_on_the_results": {"notes": ["Every transition is moved up by 1.31 eV, which makes the least direct gap 2.85 eV, as in HSE06. The band gap in HSE06 is 2.81 eV, and without a phonon or the flip of a spin nothing is absorbed between the two.", "The transition across r²SCAN+rVV10's least direct gap, at a point near k = (0, 0.25, 0.5), is weak: its Kane energy 2|p|²/m is 0.09 eV, as a mean over polarisations. The first transition at that point whose mean Kane energy is 1 eV or more lies 2.12 eV higher.", "Some polarisation reaches 1 per μm at 2.85 eV, and at 4.08 eV all of them do, a spread of 1.23 eV. The first polarisation lies at 6° from b and the last at 41° from c, 85° apart.", "Up to 10 eV, the mean ε₂, smoothed by 0.1 eV, has peaks of 2.2 at 3.9 eV, 4.2 at 5.3 eV, 3.1 at 6.6 eV and 1.2 at 7.7 eV.", "Sunlight (AM1.5G) offers 3.0 mA/cm² above the band gap of 2.81 eV, of which a film 500 nm thick on a mirror, with no reflection at its front, absorbs 2.5. With only the radiative loss of a perfect absorber with that gap, a film's efficiency would be 5.8%.", "The remaining notes are on the crystal's structure and ground state.", "The crystal's relaxation moved far from the starting structure.", "Its volume ends 6% smaller than in the measured structure from which it began. The calculation leaves out thermal and zero-point expansion.", "The magnetic order is undecided, since the lowest states are too close to rank with confidence. The spins lie 8.5 Å or more apart and hardly couple, so they would be paramagnetic at all but the lowest temperatures."]}, "run_times": {"this_property": ["HSE06 single point with band energies (73 atoms, 12 k-points, bands at 6 k-points, spin-polarised): 1.9 min on 32 vCPUs (AMD EPYC).", "r²SCAN+rVV10 single point with independent-particle optics (73 atoms, 80 k-points, 312 bands, k·p interpolation between the k-points, spin-polarised): 4.7 min on 16 vCPUs (AMD EPYC).", "r²SCAN+rVV10 single point with independent-particle optics (73 atoms, 80 k-points, 1 k-point for the optics, 99 empty bands, spin-polarised): 7.4 min on 16 vCPUs (AMD EPYC).", "Together these used 4.2 vCPU-hours."]}}